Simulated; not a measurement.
{"formula": "Sr4GeTeI2", "space_group": "P2/m", "property": "effective masses", "method": {"name": "r²SCAN+rVV10 without spin–orbit coupling or phonons, as the bare bands' conductivity masses, averaged over each edge's carriers at 300 K", "program": "The DFT code and BoltzTraP2 26.3.1"}, "notes": ["A carrier's mass is the harmonic mean over directions.", "The distance to the next band is the least at one k-point, among the states within 0.1 eV of the edge."], "caution": "Some of these results are doubtful; see the notes after them.", "values": {"electron_mass_mₑ": 0.38, "electron_masses_by_direction_mₑ": {"along b": 0.25, "along [101]": 0.31, "along [10−1]": 1.5}, "electron_density_of_states_mass_mₑ": 0.47, "effective_density_of_conduction_states_at_300_K_per_cm3": 8.2e+18, "conduction_bottom_at": "Γ", "distance_to_the_next_conduction_band_eV": 0.58, "hole_mass_mₑ": 0.81, "hole_masses_by_direction_mₑ": {"along b": 0.29, "at 4° from [101]": 5.4, "at 4° from [10−1]": 29}, "hole_density_of_states_mass_mₑ": 1.9, "effective_density_of_valence_states_at_300_K_per_cm3": 6.8e+19, "valence_top_at": "Γ", "distance_to_the_next_valence_band_eV": 0.44}, "structure": {"cell": {"a": 8.245, "b": 4.714, "c": 8.273, "beta": 109.26}, "sites": [["Sr", "2m", 0.2387, 0, 0.7904], ["Sr", "2n", 0.2166, 0.5, 0.2056], ["Ge", "1a", 0, 0, 0], ["Te", "1e", 0.5, 0.5, 0], ["I", "1f", 0, 0.5, 0.5], ["I", "1g", 0.5, 0, 0.5]], "relaxed_in": "r²SCAN+rVV10", "starting_structure": "a calculated one from the Alexandria database"}, "ground_state": {"method": "r²SCAN+rVV10", "program": "dft", "energy_above_hull_meV_per_atom": 19, "magnetic_order": "none"}, "notes_on_the_results": {"notes": ["The gap of these bands, 0.27 eV, is well under HSE06's with spin–orbit coupling, 0.55, so a light band's mass is probably too light.", "The remaining notes are on the crystal's structure and ground state.", "In r²SCAN+rVV10, a gap as narrow as this crystal's is often half the real one, or less."], "on_the_method": {"known_error": "These bands' gap is far from HSE06's, which our tests don't cover, and a light band's mass can then be off by a factor of two or more."}}, "run_times": {"this_property": ["r²SCAN+rVV10 single point with band energies, 6 runs (8 atoms, 80 k-points): from 12 s (bands at 52 k-points) to 21 s (bands at 253 k-points) on 16 vCPUs (Intel Xeon), summing to 1.7 min.", "BoltzTraP2, band interpolation and Boltzmann transport (8 atoms, 4 bands, 816 irreducible k-points): 19 s on 4 vCPUs (Intel Xeon).", "Together these used 29 vCPU-minutes."]}}